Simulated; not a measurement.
{"formula": "CrV2O6", "space_group": "P4_2/mnm", "property": "relaxed structure and formation energy", "method": {"name": "r²SCAN+U (U = 1 eV on Cr and 1 eV on V)", "program": "dft", "known_error": "On oxides and halides with a U in our tests, it missed measured formation enthalpies by 0.03 eV per atom and volumes by 1% on average. Its competing phases and elements may have used any of our builds. Put on one zero, their energies agreed within 0.13 meV per atom in nine of ten, but about one magnetic run in fifty ended in another state."}, "notes": ["A learned potential took the relaxation's first steps, and DFT finished it. No distortion of lower symmetry was looked for, except any that an order of spins or orbitals brings, so the crystal may be unstable against one.", "The hull is built from a list of measured and predicted phases of these elements, in the same method. Most of those were relaxed by a learned potential and then loosely by DFT, which in a few left the potential's cell as it was.", "The energies of the metals with a U, and of O₂, F₂ and Cl₂, each have a shift that is fitted to measured formation enthalpies.", "A label such as O1 counts that element's sites, in the structure's order.", "The formation energy is relative to Cr's fitted energy, V's fitted energy and O₂'s fitted energy.", "r²SCAN+U can choose the wrong magnetic order, or give one to a crystal that really has none."], "caution": "Some of these results are doubtful; see the notes after them.", "structure": {"cell": {"a": 4.527, "c": 8.586}, "sites": [["Cr", "2a", 0, 0, 0], ["V", "4e", 0, 0, 0.3307], ["O", "4f", 0.308, 0.308, 0], ["O", "8j", 0.3015, 0.3015, 0.3263]], "relaxed_in": "r²SCAN+U (U = 1 eV on Cr and 1 eV on V)", "before_relaxation": {"source": "a guess, made by putting other elements into another crystal's structure, and relaxing or resizing it with learned potentials", "space_group": "P4_2/mnm", "cell": {"a": 4.489, "c": 8.637}, "sites": [["Cr", "2a", 0, 0, 0], ["V", "4e", 0, 0, 0.3339], ["O", "4f", 0.3037, 0.3037, 0], ["O", "8j", 0.3018, 0.3018, 0.329]]}}, "values": {"formation_energy_eV_per_atom": -2.356, "energy_above_hull_meV_per_atom": 43, "band_gap_eV": 0.0, "states_at_fermi_level_per_eV_per_atom": 0.08, "unenhanced_sommerfeld_coefficient_mJ_per_K2_per_mol_of_atoms": 0.2, "density_g_per_cm3": 4.72, "volume_Å3_per_atom": 9.77, "magnetic_order": "ferromagnetic", "kind_of_order_is_decided_in_this_method": true, "net_moment_μB_per_formula_unit": 4.0, "dimensions_of_bonding": 3, "is_polar": false, "nearest_neighbours_Å": {"V–O": 1.85, "Cr–O": 1.96}, "neighbours": {"Cr": "6 O (4 at 1.96 and 2 at 1.97 Å) [CrO₆ octahedron, angles 81 to 99°]", "V": "6 O (2 at 1.85, 2 at 1.90 and 2 at 1.93 Å) [VO₆ octahedron, angles 80 to 96°]", "O1": "2 V at 1.90 Å and 1 Cr at 1.97 Å", "O2": "2 V at 1.85 and 1.93 Å and 1 Cr at 1.96 Å"}, "shortest_distances_of_other_pairs_Å": {"Cr–V": 2.84, "V–V": 2.91}, "lowest_mixture_of_other_formulas": [{"formula": "CrVO4", "space_group": "Cmcm", "share_of_atoms": 0.667, "formation_energy_eV_per_atom": -2.367, "structure_is_from": "the Materials Project"}, {"formula": "VO2", "space_group": "P2_1/c", "share_of_atoms": 0.333, "formation_energy_eV_per_atom": -2.465, "structure_is_from": "our own calculations"}], "energy_above_that_mixture_meV_per_atom": 43}, "notes_on_the_results": {"notes": ["The states at the Fermi level are averaged over about 0.1 eV. Its bands overlap so little that this average may be what gives it most of them, so they and the Sommerfeld coefficient are only rough.", "Through its 6 O, Cr shares edges with 2 V, and corners with 8 V. Through its 6 O, V shares edges with 1 Cr and 1 V, and corners with 4 Cr and 4 V (V–O–V 134°).", "Another structure of this formula, one built by analogy with a form of CrTa₂O₆, in space group Pc, lies 13 meV per atom below the crystal. That structure has a formation energy of −2.369 eV per atom and 9.9 Å³ per atom, and is listed with 18 atoms in its primitive cell. On its own mesh of k-points, that structure's gap is 0.7 eV in r²SCAN+U (a full calculation may find another magnetic order, and a gap that differs by about 1 eV).", "The relaxed crystal is itself among the listed phases, one built by analogy with a form of V₂WO₆.", "Occupations of the d shells' natural orbitals, out of 1 for each spin, with U = 1 eV on Cr and 1 eV on V: Cr, majority 0.96, 0.95, 0.90, 0.35, 0.31 and minority 0.26, 0.24, 0.10 × 2, 0.08; V, majority 0.68, 0.39, 0.38, 0.35, 0.20 and minority 0.33, 0.30, 0.18, 0.16 × 2.", "The electrons with a U may settle in several states, and this is the lowest that a search found in this cell.", "It has no gap, as the valence and conduction bands overlap, by at least 0.17 eV.", "The crystal comes out as a metal with its U, which suits insulators: a U favours moments, and an order of charges or orbitals that would open a gap can be missed."]}, "run_times": {"relaxation_and_ground_state": ["The learned potential PET-OMat, first guess at the structure, which DFT may not use (18 atoms): 12 s on 4 vCPUs (AMD EPYC).", "r²SCAN+U single point, 18 runs (18 atoms): from 9 s (36 k-points, spin-polarised, light settings) to 84 s (75 k-points, spin-polarised) on 4 vCPUs (AMD EPYC), summing to 6.1 min.", "r²SCAN+U single point, 18 runs (spin-polarised): from 14 s (18 atoms, 192 k-points) to 1.9 min (72 atoms, 128 k-points) on 16 vCPUs (AMD EPYC), summing to 9.1 min.", "r²SCAN+U search for the lowest filling of the orbitals, 3 runs (spin-polarised, light settings): from 11 s (18 atoms, 18 k-points) to 9.2 min (36 atoms, 12 k-points) on 4 vCPUs (AMD EPYC), summing to 11 min.", "r²SCAN+U relaxation, 9 runs (spin-polarised): from 19 s (18 atoms, 100 k-points, 5 steps) to 2.3 min (36 atoms, 112 k-points, 10 steps) on 16 vCPUs (AMD EPYC), summing to 11 min.", "r²SCAN+U single point, 2 runs (18 atoms, 150 k-points, spin-polarised, light settings): 2.0 to 5.0 min each on 4 vCPUs (AMD EPYC).", "r²SCAN+U single point with band energies, 5 runs (18 atoms, 512 k-points, spin-polarised): from 11 s (bands at 14 k-points) to 40 s (bands at 405 k-points) on 16 vCPUs (AMD EPYC), summing to 1.8 min.", "Together these used 7.5 vCPU-hours."]}}